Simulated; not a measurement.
{"formula": "Ca4Cu2Ga3", "space_group": "C2/m", "property": "plasma frequency and Fermi velocity", "method": {"name": "r²SCAN", "program": "The DFT code and BoltzTraP2 26.3.1", "known_error": "In our tests on 28 metals, its plasma frequencies missed the measured ones by 13% in the median and were mostly too high, most of all in the magnets Fe and FeSn, at 1.7 and 2.6 times the measured."}, "notes": ["BoltzTraP2 interpolated the bands from 6132 irreducible k-points. The sums over the Fermi surface are at 300 K, without spin–orbit coupling. The plasma frequency is Drude's, unscreened. All electrons are taken to have one mean free path λ, which isn't calculated. Correlations that make electrons heavier are left out."], "values": {"plasma_frequency_eV": 3.43, "rms_fermi_velocity_1e5_m_per_s": 4.61, "resistivity_times_mean_free_path_1e-16_ohm_m2": 21.5, "lowest_plasma_frequency_eV": 2.88, "highest_plasma_frequency_eV": 4.14, "resistivity_times_mean_free_path_along_best_axis_1e-16_ohm_m2": 16.7, "resistivity_times_mean_free_path_along_worst_axis_1e-16_ohm_m2": 28.8}, "structure": {"cell": {"a": 15.345, "b": 4.036, "c": 7.165, "beta": 108.24}, "sites": [["Ca", "4i", 0.2333, 0, 0.1867], ["Ca", "4i", 0.4221, 0, 0.6196], ["Cu", "4i", 0.4118, 0, 0.0487], ["Ga", "2a", 0, 0, 0], ["Ga", "4i", 0.0963, 0, 0.7428]], "relaxed_in": "r²SCAN", "starting_structure": "a calculated one from the Alexandria database"}, "ground_state": {"method": "r²SCAN", "program": "dft", "energy_above_hull_meV_per_atom": 97, "magnetic_order": "none"}, "notes_on_the_results": {"notes": ["The plasma frequency is 4.14 eV along b, 3.15 at 16° from c and 2.88 at 16° from the normal to the bc plane, with a root mean square of 3.43. On their own k-mesh, these sums have 0.50 states per eV and atom at the Fermi level.", "The resistivity times λ is 16.7 × 10⁻¹⁶ Ω m² along b, 22.1 at 21° from c and 28.8 at 12° from [101], with a harmonic mean of 21.5."]}, "run_times": {"this_property": ["r²SCAN single point with band energies, 13 runs (9 atoms, 225 k-points): from 12 s (bands at 282 k-points) to 41 s (bands at 1,533 k-points) on 16 vCPUs, summing to 5.9 min.", "BoltzTraP2, band interpolation and Boltzmann transport, 4 runs (9 atoms, 6 bands): from 3 s (121 irreducible k-points) to 21 s (2,118 irreducible k-points) on 4 vCPUs (AMD EPYC), summing to 33 s.", "BoltzTraP2, band interpolation and Boltzmann transport (9 atoms, 6 bands, 6,132 irreducible k-points): 1.8 min on 32 vCPUs (AMD EPYC).", "Together these used 2.5 vCPU-hours."]}}